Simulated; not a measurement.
{"formula": "NaEuPd2Sn4", "space_group": "Amm2", "property": "plasma frequency and Fermi velocity", "method": {"name": "r²SCAN", "program": "The DFT code and BoltzTraP2 26.3.1", "known_error": "In our tests on 28 metals, its plasma frequencies missed the measured ones by 13% in the median and were mostly too high, most of all in the magnets Fe and FeSn, at 1.7 and 2.6 times the measured."}, "notes": ["BoltzTraP2 interpolated the bands from 1304 irreducible k-points. The sums over the Fermi surface are at 300 K, without spin–orbit coupling. The plasma frequency is Drude's, unscreened. All electrons are taken to have one mean free path λ, which isn't calculated. Correlations that make electrons heavier are left out.", "These are the figures of the magnetic order that is given, and can change much with that order.", "The remaining notes are on the crystal's structure and ground state.", "r²SCAN puts Eu's filled 4f levels too high, which narrows the gap of a compound of divalent Eu or closes it, and its volume can be 5% too small.", "r²SCAN can choose the wrong magnetic order in a metal."], "caution": "The crystal's structure or ground state is in some doubt; see the notes after the results.", "structure": {"cell": {"a": 7.434, "b": 4.473, "c": 11.232}, "sites": [["Na", "2a", 0, 0, 0], ["Eu", "2b", 0.5, 0, 0.131], ["Pd", "2a", 0, 0, 0.2704], ["Pd", "2b", 0.5, 0, 0.8569], ["Sn", "4c", 0.2007, 0, 0.7109], ["Sn", "4c", 0.2945, 0, 0.4225]], "relaxed_in": "r²SCAN", "starting_structure": "a calculated one from the Open Quantum Materials Database"}, "values": {"plasma_frequency_eV": 4.41, "rms_fermi_velocity_1e5_m_per_s": 6.48, "resistivity_times_mean_free_path_1e-16_ohm_m2": 17.3, "lowest_plasma_frequency_eV": 4.2, "highest_plasma_frequency_eV": 4.54, "resistivity_times_mean_free_path_along_best_axis_1e-16_ohm_m2": 15.9, "resistivity_times_mean_free_path_along_worst_axis_1e-16_ohm_m2": 19.5, "spin_polarisation_of_current_percent": -17}, "ground_state": {"method": "r²SCAN", "program": "dft", "energy_above_hull_meV_per_atom": 0, "magnetic_order": "ferromagnetic", "kind_of_order_is_decided_in_this_method": false}, "notes_on_the_results": {"notes": ["The plasma frequency is 4.54 eV along a, 4.48 along b and 4.20 along c, with a root mean square of 4.41.", "The resistivity times λ is 15.9 × 10⁻¹⁶ Ω m² along a, 16.9 along b and 19.5 along c, with a harmonic mean of 17.3.", "The mean plasma frequency is 2.84 eV for the majority spin and 3.38 eV for the minority spin, which add in squares. In these sums the two spins have 0.25 and 0.17 states per eV and atom, with root-mean-square velocities of 5.39 and 7.83 × 10⁵ m/s. With one relaxation time, the current's spin polarisation is 17%, in favour of the minority spin.", "The remaining notes are on the crystal's structure and ground state.", "The magnetic order is undecided, since the lowest states are too close to rank with confidence.", "Spin–orbit coupling takes the ground state's density of states at the Fermi level from 0.43 to 0.56 per eV per atom."]}, "run_times": {"this_property": ["r²SCAN single point with band energies, 8 runs (8 atoms, 540 k-points, spin-polarised): from 20 s (bands at 90 k-points) to 77 s (bands at 320 k-points) on 16 vCPUs, summing to 7.1 min.", "BoltzTraP2, band interpolation and Boltzmann transport, 4 runs (8 atoms, 15 bands): from 18 s (505 irreducible k-points) to 23 s (1,304 irreducible k-points) on 4 vCPUs (AMD EPYC), summing to 83 s.", "Together these used 2.0 vCPU-hours."]}}